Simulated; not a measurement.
{"formula": "ZnMnO2", "space_group": "I-42d", "property": "infrared spectrum", "method": {"name": "r²SCAN+U (U = 1.7 eV on Mn), from the harmonic vibrations at Γ and the Born charges, with those charges from Berry phases, and with the electronic permittivity in HSE06", "program": "dft", "known_error": "In our tests of r²SCAN on 200 measured infrared and Raman lines of 41 crystals, half of the frequencies were within 1.6% and nine in ten within 7%, soft ones worst, but no intensity was compared with a measurement; none of those tests was on a magnet."}, "notes": ["In our tests HSE06's electronic permittivity was 5% below the measured one in MnO, and 7 to 25% below PBEsol+U's in four oxides.", "By symmetry, the optical modes are A1 + 3B1, seen in Raman spectra alone; 3B2 + 6E, seen in both Raman and infrared spectra; and 2A2, seen in neither.", "Only a few kinds of bond are examined in naming a mode's motion, so it may also stretch others.", "The lines are at their harmonic, transverse frequencies. Stability away from Γ wasn't calculated. Intensities are areas, averaged over directions and for a mole of the formula as it's written. A relative one has the largest as 100, and is null where symmetry forbids the line. Brackets give the direction of the field that is absorbed. Only the main shares of the kinetic energy are given.", "The remaining notes are on the crystal's structure and ground state.", "In our tests on oxides of divalent Mn or Ni, the gap in r²SCAN with a U was mostly too narrow, by up to 1.8 eV.", "r²SCAN+U can choose the wrong magnetic order, or give one to a crystal that really has none."], "structure": {"cell": {"a": 4.67, "c": 9.179}, "sites": [["Zn", "4a", 0, 0, 0], ["Mn", "4b", 0, 0, 0.5], ["O", "8d", 0.2356, 0.25, 0.125]], "relaxed_in": "r²SCAN+U (U = 1.7 eV on Mn)", "starting_structure": "a calculated one from the Open Quantum Materials Database"}, "values": {"infrared_active_lines": 9, "strongest_line_cm-1": 391, "its_intensity_km_per_mol": 1374, "total_intensity_km_per_mol": 2028, "highest_polar_longitudinal_frequency_cm-1": 575, "lines": [{"frequency_cm-1": 124, "symmetry": "E (⊥ c)", "relative_intensity": 0, "raman_active": true, "kinetic_energy": "Mn 56%, Zn 30%"}, {"frequency_cm-1": 138, "symmetry": "B1", "relative_intensity": null, "raman_active": true, "kinetic_energy": "Mn 52%, Zn 40%"}, {"frequency_cm-1": 146, "symmetry": "B2 (∥ c)", "relative_intensity": 0, "raman_active": true, "kinetic_energy": "Mn 48%, Zn 44%"}, {"frequency_cm-1": 150, "symmetry": "E (⊥ c)", "relative_intensity": 0, "raman_active": true, "kinetic_energy": "Zn 60%, Mn 29%"}, {"frequency_cm-1": 249, "symmetry": "E (⊥ c)", "relative_intensity": 0, "raman_active": true, "kinetic_energy": "Mn 50%, Zn 50%"}, {"frequency_cm-1": 257, "symmetry": "B1", "relative_intensity": null, "raman_active": true, "kinetic_energy": "Zn 58%, Mn 42%"}, {"frequency_cm-1": 386, "symmetry": "B2 (∥ c)", "relative_intensity": 47, "raman_active": true, "kinetic_energy": "O 79%", "motion": "stretches Mn–O and Zn–O"}, {"frequency_cm-1": 391, "symmetry": "E (⊥ c)", "relative_intensity": 100, "raman_active": true, "kinetic_energy": "O 79%", "motion": "stretches Mn–O and Zn–O"}, {"frequency_cm-1": 439, "symmetry": "E (⊥ c)", "relative_intensity": 0, "raman_active": true, "kinetic_energy": "O 84%", "motion": "stretches Mn–O"}, {"frequency_cm-1": 467, "symmetry": "E (⊥ c)", "relative_intensity": 0, "raman_active": true, "kinetic_energy": "O 91%", "motion": "stretches Zn–O"}, {"frequency_cm-1": 479, "symmetry": "B1", "relative_intensity": null, "raman_active": true, "kinetic_energy": "O 92%", "motion": "stretches Mn–O and Zn–O"}, {"frequency_cm-1": 480, "symmetry": "B2 (∥ c)", "relative_intensity": 0, "raman_active": true, "kinetic_energy": "O 92%", "motion": "stretches Zn–O and Mn–O"}, {"frequency_cm-1": 489, "symmetry": "A2", "relative_intensity": null, "raman_active": false, "kinetic_energy": "O 100%", "motion": "stretches Mn–O"}, {"frequency_cm-1": 503, "symmetry": "A1", "relative_intensity": null, "raman_active": true, "kinetic_energy": "O 100%", "motion": "stretches Mn–O and Zn–O"}, {"frequency_cm-1": 530, "symmetry": "A2", "relative_intensity": null, "raman_active": false, "kinetic_energy": "O 100%", "motion": "stretches Zn–O"}]}, "ground_state": {"method": "r²SCAN+U", "program": "dft", "energy_above_hull_meV_per_atom": 15, "magnetic_order": "antiferromagnetic"}, "notes_on_the_results": {"notes": ["The Born charges, as means over directions and each element's atoms, are 2.10 for Zn, 2.08 for Mn and −2.09 for O."]}, "run_times": {"this_property": ["r²SCAN+U finite-difference Γ-point phonons with their ground state (8 atoms, 245 k-points, spin-polarised): 81 s on 16 vCPUs (AMD EPYC).", "r²SCAN+U single point with Berry-phase polarisation (8 atoms, 8×8×8 k-mesh, spin-polarised): 19 s on 4 vCPUs (AMD EPYC).", "r²SCAN+U single point with Berry-phase polarisation, 7 runs (8 atoms, 8×8×8 k-mesh, spin-polarised): 13 to 23 s each on 16 vCPUs (AMD EPYC), summing to 2.2 min.", "HSE06 single point (8 atoms, 75 k-points, spin-polarised): 19 s on 16 vCPUs (AMD EPYC).", "HSE06 DFPT permittivity and Born charges with their ground state (8 atoms, 75 k-points, further k-points of its own for the field's response, spin-polarised): 7.2 min on 16 vCPUs (AMD EPYC).", "Together these used 3.0 vCPU-hours."]}}